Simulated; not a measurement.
{"formula": "MnSnTe4", "space_group": "P2/m", "property": "relaxed structure and formation energy", "method": {"name": "r²SCAN+rVV10", "program": "dft", "known_error": "On layered crystals in our tests, it missed measured formation enthalpies by 0.08 eV per atom and volumes by 1.9% on average. Its competing phases and elements may have used any of our builds. Put on one zero, their energies agreed within 0.13 meV per atom in nine of ten, but about one magnetic run in fifty ended in another state."}, "notes": ["A learned potential took the relaxation's first steps, and DFT finished it. No distortion of lower symmetry was looked for, except any that an order of spins or orbitals brings, so the crystal may be unstable against one.", "The values with spin–orbit coupling rest on a further run, with no atom moved and the spins started along c. All the others leave it out.", "The hull is built from a list of measured and predicted phases of these elements, in the same method. Most of those were relaxed by a learned potential and then loosely by DFT, which in a few left the potential's cell as it was.", "In our tests the cohesive energies of 22 transition metals missed by 0.4 eV per atom on average, and a compound carries its elements' errors in proportion.", "The states at the Fermi level are averaged over about 0.1 eV.", "A label such as Te1 counts that element's sites, in the structure's order.", "The formation energy is relative to antiferromagnetic δ-Mn (lower in r²SCAN+rVV10 than its usual form), grey Sn and trigonal Te.", "Our list of phases has no other structure of this formula, so none was compared.", "r²SCAN+rVV10 can give a metal moments that are too large, or that the real one lacks, and can choose the wrong order."], "structure": {"cell": {"a": 6.679, "b": 3.988, "c": 7.056, "beta": 109.55}, "sites": [["Mn", "1a", 0, 0, 0], ["Sn", "1f", 0, 0.5, 0.5], ["Te", "2m", 0.264, 0, 0.7768], ["Te", "2n", 0.2513, 0.5, 0.2275]], "relaxed_in": "r²SCAN+rVV10", "before_relaxation": {"source": "a calculated one from the Alexandria database", "space_group": "P2/m", "cell": {"a": 6.886, "b": 3.884, "c": 7.26, "beta": 109.37}, "sites": [["Mn", "1a", 0, 0, 0], ["Sn", "1f", 0, 0.5, 0.5], ["Te", "2m", 0.2587, 0, 0.7942], ["Te", "2n", 0.2383, 0.5, 0.2219]]}}, "values": {"formation_energy_eV_per_atom": -0.248, "energy_above_hull_meV_per_atom": 55, "cohesive_energy_eV_per_atom": 3.07, "band_gap_eV": 0.0, "states_at_fermi_level_per_eV_per_atom": 0.48, "unenhanced_sommerfeld_coefficient_mJ_per_K2_per_mol_of_atoms": 1.13, "density_g_per_cm3": 6.41, "volume_Å3_per_atom": 29.52, "magnetic_order": "ferromagnetic", "kind_of_order_is_decided_in_this_method": true, "net_moment_μB_per_formula_unit": 3.02, "formation_energy_with_spin_orbit_eV_per_atom": -0.254, "band_gap_with_spin_orbit_eV": 0.0, "states_at_fermi_level_with_spin_orbit_per_eV_per_atom": 0.45, "dimensions_of_bonding": 2, "is_polar": false, "nearest_neighbours_Å": {"Mn–Te": 2.73, "Sn–Te": 2.93}, "neighbours": {"Mn": "6 Te (2 at 2.73 and 4 at 2.75 Å) [MnTe₆ octahedron]", "Sn": "6 Te (4 at 2.93 and 2 at 2.95 Å) [SnTe₆ octahedron, angles 85 to 95°]", "Te1": "1 Mn at 2.73 Å and 2 Sn at 2.93 Å", "Te2": "2 Mn at 2.75 Å and 1 Sn at 2.95 Å"}, "shortest_distances_of_other_pairs_Å": {"Mn–Mn": 3.99, "Sn–Sn": 3.99}, "lowest_mixture_of_other_formulas": [{"formula": "MnTe2", "space_group": "P-3m1", "share_of_atoms": 0.5, "formation_energy_eV_per_atom": -0.41, "structure_is_by_analogy": true}, {"formula": "Sn3Te4", "space_group": "R-3m", "share_of_atoms": 0.389, "formation_energy_eV_per_atom": -0.252, "structure_is_from": "Alexandria"}, {"formula": "Te", "share_of_atoms": 0.111}], "energy_above_that_mixture_meV_per_atom": 55}, "notes_on_the_results": {"notes": ["Through its 6 Te, Mn shares edges with 2 Mn and 4 Sn. Through its 6 Te, Sn shares edges with 4 Mn and 2 Sn.", "The strongest bonds, judged by their lengths, form layers, and the shortest contact between those is Te–Te at 3.63 Å.", "The MnTe₂ in the mixture lies 5 meV per atom below a measured form, which is in space group Pa-3 (COD 1011352)."]}, "run_times": {"relaxation_and_ground_state": ["The learned potential PET-OMat, first guess at the structure, which DFT may not use (6 atoms): 14 s on 4 vCPUs (AMD EPYC).", "r²SCAN+rVV10 single point (6 atoms, 54 k-points, spin-polarised): 13 s on 4 vCPUs (AMD EPYC).", "r²SCAN+rVV10 single point, 13 runs (spin-polarised, light settings): from 7 s (12 atoms, 144 k-points) to 20 s (24 atoms, 70 k-points) on 16 vCPUs, summing to 2.1 min.", "r²SCAN+rVV10 relaxation, 5 runs (spin-polarised): from 22 s (6 atoms, 240 k-points, 8 steps) to 42 s (12 atoms, 280 k-points, 4 steps) on 16 vCPUs (AMD EPYC), summing to 2.6 min.", "r²SCAN+rVV10 single point with band energies (6 atoms, 560 k-points, bands at 366 k-points, spin-polarised): 22 s on 16 vCPUs (AMD EPYC).", "r²SCAN+rVV10 single point with density of states (6 atoms, 96 k-points, 768-point k-mesh for the density of states, spin-polarised): 14 s on 16 vCPUs (AMD EPYC).", "r²SCAN+rVV10+SOC single point with density of states (6 atoms, 96 k-points, 768-point k-mesh for the density of states): 36 s on 16 vCPUs (AMD EPYC).", "Together these used 97 vCPU-minutes."]}}